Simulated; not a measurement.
{"formula": "CdIn2TiO6", "space_group": "R3", "property": "refractive index and optical absorption", "method": {"name": "r²SCAN by independent particles, moved to HSE06's gap, without excitons, local fields, phonons or spin–orbit coupling", "program": "dft", "known_error": "In our tests on 54 crystals with direct gaps over 1.2 eV, it missed the refractive index measured below the gap by 3% on average, while Abbe numbers were about a quarter too high, and absorption near the edge was often only half the measured."}, "notes": ["The onsets share the error of HSE06's gap. In our tests on 25 oxides of early transition metals to which it gave 2 to 4 eV, HSE06 missed the measured gap, mostly an edge of absorption, by 0.4 eV on average, and was usually too wide.", "Coordinates of k are in the reciprocal axes of the conventional cell.", "The remaining notes are on the crystal's structure and ground state.", "The gap in r²SCAN is typically 20 to 30% too narrow, by our tests."], "structure": {"cell": {"a": 5.431, "c": 14.451}, "sites": [["Cd", "3a", 0, 0, 0], ["In", "3a", 0, 0, 0.2214], ["In", "3a", 0, 0, 0.7255], ["Ti", "3a", 0, 0, 0.5148], ["O", "9b", 0.0284, 0.3389, 0.1233], ["O", "9b", 0.0641, 0.6827, 0.28]], "relaxed_in": "r²SCAN", "starting_structure": "a calculated one from the Alexandria database"}, "values": {"refractive_index_at_long_wavelengths": 2.12, "electronic_permittivity": 4.51, "refractive_index_at_589_nm": 2.19, "refractive_index_at_589_nm_by_polarisation": {"across c": 2.22, "along c": 2.13}, "birefringence_at_long_wavelengths": 0.079, "birefringence_at_589_nm": 0.09, "abbe_number": 22, "onset_of_direct_absorption_at_1_per_μm_eV": 3.87, "onset_above_band_gap_eV": 0.29, "onset_of_direct_absorption_at_10_per_μm_eV": 4.45, "direct_absorption_at_589_nm_per_μm": 0, "efficiency_of_an_ideal_solar_cell_0.5_μm_thick_by_direct_absorption_percent": 0.1}, "ground_state": {"method": "r²SCAN", "program": "dft", "energy_above_hull_meV_per_atom": 54, "magnetic_order": "none"}, "notes_on_the_results": {"notes": ["Every transition is moved up by 0.96 eV, which makes the least direct gap 3.85 eV, as in HSE06. The band gap in HSE06 is 3.58 eV, and without phonons nothing is absorbed between the two.", "The transition across r²SCAN's least direct gap, at a point near k = (0, 0, 0.08), is allowed: its Kane energy 2|p|²/m is 2.69 eV, as a mean over polarisations (4.0 across c and 0.00 along c). That is summed over the 2 transitions within about 0.03 eV of the lowest.", "Some polarisation reaches 1 per μm at 3.86 eV, and at 4.32 eV all of them do, a spread of 0.46 eV. By axis, it is first reached at 3.86 eV across c and 4.32 eV along c.", "Up to 11 eV, the mean ε₂, smoothed by 0.1 eV, has peaks of 5.1 at 5.1 eV and 5.4 at 7.8 eV."]}, "run_times": {"this_property": ["HSE06 single point with band energies (10 atoms, 98 k-points, bands at 5 k-points): 24 s on 16 vCPUs (Intel Xeon).", "r²SCAN single point with independent-particle optics (10 atoms, 5×5×5 k-mesh, 81 bands, k·p interpolation between the k-points): 44 s on 4 vCPUs (Intel Xeon).", "r²SCAN single point with independent-particle optics (10 atoms, 5×5×5 k-mesh, 1 k-point for the optics, 21 empty bands): 22 s on 4 vCPUs (Intel Xeon).", "Together these used 11 vCPU-minutes."]}}